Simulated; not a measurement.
{"what": "Modifying a surface, as before an etch: O replaced by 2 Br, on bare wurtzite ZnO(10-10)", "coverage": "6 exchanges in the cell, which is 4.5 per nm², or 3/4 for each (1×1) cell of the unreconstructed face", "series": "The coverage changes, through 1, 2, 4, 6 and 8 in the cell.", "method": "Plane-wave PAW DFT in our DFT code, with a smooth cutoff centred on 570 eV, a Γ-centred 2×2 mesh, a dipole correction, and Gaussian smearing of 0.02 eV, extrapolated to zero. Slabs and gases were relaxed in r²SCAN+rVV10. RPBE, rev-vdW-DF2 and HSE06 are single points on the r²SCAN+rVV10 structures and lattice, and of those only rev-vdW-DF2 has dispersion. The cell keeps the untreated lattice, so a modified layer can be strained. Energies have no zero-point, thermal or spin–orbit terms, and none is a barrier. Each slab's energy had a search for lower electronic states, spin-polarised ones included (a lighter one in HSE06). Each gas is the lowest of a few shapes, in each functional's own lowest spin, which needn't be the measured ground state.", "starting_surface": "Zn₆₄O₆₄, over 134.1 Å². The slab was cut from the bulk crystal, with 4 bilayers, of which the lowest 2 are held. Its back is bare and relaxed.", "search": "Basin hopping with short anneals, on the learned potentials PET-MAD-XS and PET-MAD-S (1.6), which have no spin, tried 17,896 structures, with the added atoms on the surface, in its bonds and beneath it. From the lowest, 400 more were tried on another learned potential. The lowest structures at a lower coverage (repeated at other sites), at a neighbouring coverage (after a further search) and with other added elements were also tried here, first on a learned potential. The surface's own atoms could move, but none was added or lost beyond the exchange, which fixes only the net composition. A structure didn't count if a molecule had come off, if two like added atoms had bonded, if one lay among the held atoms, or if it stood over 6 Å above the starting top. DFT calculated 20 of them and relaxed 6, with PET-MAD-S choosing the optimiser's steps. The lowest in this cell needn't be the real surface's form, nor one that it can reach.", "known_errors": "This surface's values haven't been checked against measurements. On elemental metals, r²SCAN+rVV10 overbound 14 measured adatoms by a mean 12% of their bonds (0.41 eV), and RPBE erred by 5%. Against nine measured enthalpies of reactions among main-group gases, the bare electronic energies were off by a mean 2% (0.16 eV) in r²SCAN+rVV10, 8% in RPBE, 5% in rev-vdW-DF2 and 2% in HSE06. Against four of tungsten's fluorides, which also lack spin–orbit coupling, r²SCAN+rVV10 overbound by a mean 7% (0.9 eV). Removal energies haven't been checked against measurements, and aren't etch rates. They can jump by several eV between coverages, with how well the hole heals. Of about 1,600 whose remaining atoms another calculation also reached, a fifth were over 10% lower with the rest in its lowest known form. RPBE's removal energies can be far below the others'. In one test each on Si, TiN and HfO₂, relaxing the slabs in RPBE at its own volume raised them by 1, 5 and 19% (up to 0.65 eV), which closed under a fifth of that difference. A second search, twice as hard and from another seed, ended over 0.05 eV a cell above or below the first in 3 of 78 plain overlayers, and in 33 of 76 rebuilt layers. Those 33 differed by a median 3% of the mean reaction energy (0.04 eV), and four by over 10%. On the same structures and one k-point, VASP differed from our DFT code by a mean 0.7% in both 173 reaction energies (0.01 eV) and 100 removal energies (0.03 eV). Lower structures can still have been missed. A rebuilt layer's shift of levels depends on the structure that its search ended in, which all the methods share. In 76 such layers a second search moved it by a mean 22% (0.24 eV) in r²SCAN+rVV10, and by up to 2 eV, with a change of sign. It moved 78 plain overlayers' shifts by a mean 4%, and seven of those by 0.05 to 0.5 eV.", "lowest_structure_in_r²SCAN+rVV10": "Back bonds broken in the cell, besides those of the atoms that were exchanged: 1. Added atoms that lie beneath a neighbour: 1. Atoms other than H, N, O, S and halogens that lie over 1.2 Å from the starting places that they best match: 3 Zn (up to 4.9 Å; 3 lifted by over 1.5 Å, and at most 2.3). New bonds among the surface's own atoms: 3 Zn–O.", "reaction_energies_eV (negative is downhill)": [{"reaction": "O(surface) + 2 HBr(g) → 2 Br(surface) + H₂O(g)", "mean_from_the_starting_surface": {"r²SCAN+rVV10": -2.54, "RPBE": -1.79, "rev-vdW-DF2": -2.3, "HSE06": -2.28}, "methods_on_its_sign": "they agree", "mean_from_4_to_6_in_the_cell": {"r²SCAN+rVV10": -1.93, "RPBE": -1.2, "rev-vdW-DF2": -1.77, "HSE06": -1.7}}, {"reaction": "O(surface) + Br₂(g) → 2 Br(surface) + 1/2 O₂(g)", "mean_from_the_starting_surface": {"r²SCAN+rVV10": -1.1, "RPBE": -0.38, "rev-vdW-DF2": -0.76, "HSE06": -0.75}, "methods_on_its_sign": "they agree"}], "taking_off_an_atom": {"about": "The energy to take one atom of the surface into the gas, alone or with ligands from within 5 Å. PET-MAD-S ranked up to 12 unlike atoms that have enough within that reach, mostly with only their own and the nearest others, and DFT relaxed what the easiest of those left behind. That had no further search, so each value is an upper bound on its reaction's energy in this cell. A lone atom was taken from a modified site. Bonds and moves are net changes, since a like atom can drop into the hole. Only these products were tried.", "from_this_surface": [{"leaves_as": "ZnBr₂(g)", "its_unpaired_electrons_in_r²SCAN+rVV10": 0, "energy_eV": {"r²SCAN+rVV10": 2.41, "RPBE": 0.59, "rev-vdW-DF2": 1.91, "HSE06": 1.48}, "methods_on_the_sign": "they agree", "bonds_cut": {"Zn–Br": 2, "Zn–O": 1}, "net_bonds_gained_by_the_rest": {"Zn–Br": -1}, "its_ligands": "It had 2 of its 2 ligands already.", "atoms_tried": 12, "largest_move_of_the_rest_Å": 0.68}]}, "the_modified_layer": {"about": "All in r²SCAN+rVV10, as means over each group. For the surface's own atoms, two numbers are the values before and after the modification. Bonds are judged by distance. A back bond joins two of the starting surface's atoms, other than H and terminal groups, and counts as broken once it's 25% longer or another atom has gone into it. ICOHP (more negative for a stronger covalent bond, and not a bond energy) and the bond order ICOBI come from our DFT code's own, still provisional projection, and compare only between bonds of the same elements. Bader's charges are left out where their basins are in doubt. Löwdin's depend on the projection, and show only trends.", "added_atoms": [{"atoms": "6 Br, bonded to 2 Zn", "height_over_those_Å": 1.23, "Bader_charge_e": -0.53, "Löwdin_charge_e": -0.54, "Br–Zn": {"length_Å": 2.43, "range_Å": [2.34, 2.48], "ICOHP_eV": -1.75, "ICOBI": 0.28}}, {"atoms": "4 Br, bonded to 3 Zn", "height_over_those_Å": 1.43, "Bader_charge_e": -0.53, "Löwdin_charge_e": -0.51, "Br–Zn": {"length_Å": 2.57, "range_Å": [2.45, 2.77], "ICOHP_eV": -1.25, "ICOBI": 0.21}}, {"atoms": "1 Br, bonded to 1 Zn", "height_over_those_Å": 0.56, "Bader_charge_e": -0.53, "Löwdin_charge_e": -0.55, "Br–Zn": {"length_Å": 2.325, "ICOHP_eV": -2.28, "ICOBI": 0.39}}, {"atoms": "1 Br, bonded to 3 Zn, with at least one of those over 0.6 Å above it", "height_over_those_Å": 0.69, "Bader_charge_e": -0.55, "Löwdin_charge_e": -0.54, "Br–Zn": {"length_Å": 2.516, "range_Å": [2.42, 2.64], "ICOHP_eV": -1.32, "ICOBI": 0.2}}], "lowest_and_highest_added_atom_over_the_starting_top_Å": [-0.57, 3.25], "mean_distance_to_the_nearest_like_added_atom_Å": {"Br": 3.51}, "the_surface's_atoms": [{"atoms": "11 Zn, bonded to 1 Br of the added atoms", "rise_Å": 0.07, "Bader_charge_e": [1.27, 1.24], "change_of_Löwdin_charge_e": -0.03, "back_bonds_an_atom": {"before": 3.7, "kept": 3.0, "lost_in_the_exchange": 0.7}, "kept_back_bonds": {"to": "O", "length_Å": [1.94, 1.949], "ICOHP_eV": [-2.19, -2.1], "ICOBI": [0.279, 0.265]}}, {"atoms": "4 Zn, bonded to 2 Br of the added atoms", "rise_Å": 0.25, "Bader_charge_e": [1.27, 1.2], "change_of_Löwdin_charge_e": -0.06, "back_bonds_an_atom": {"before": 3.5, "kept": 2.2, "lost_in_the_exchange": 1.2}, "kept_back_bonds": {"to": "O", "length_Å": [1.939, 1.944], "ICOHP_eV": [-2.14, -2.08], "ICOBI": [0.28, 0.268]}}, {"atoms": "3 lifted Zn, bonded to 3 Br of the added atoms", "rise_Å": 2.3, "Bader_charge_e": [1.24, 1.1], "change_of_Löwdin_charge_e": -0.1, "back_bonds_an_atom": {"before": 3.0, "kept": 0.0, "broken": 0.3, "lost_in_the_exchange": 2.7, "new": {"O": 1.0}}}], "broken_back_bonds_in_the_cell": 1}, "levels_eV": {"about": "The edges are the highest filled and lowest empty levels on the mesh, from the vacuum over the top face. The whole slab's are often states of its untreated back. They are a thin slab's, which may be surface states, and aren't the bulk's ionisation energy or electron affinity.", "edges": {"r²SCAN+rVV10": {"before": {"whole_slab": [-5.91, -4.65]}, "after": {"whole_slab": [-6.29, -5.18]}}, "HSE06": {"before": {"whole_slab": [-6.7, -4.17]}, "after": {"whole_slab": [-6.99, -4.81]}}}, "rise_of_the_vacuum_level_over_the_held_atoms'_potential": {"r²SCAN+rVV10": 0.65, "RPBE": 0.67, "rev-vdW-DF2": 0.53, "HSE06": 0.77}}, "other_structures": {"others_that_r²SCAN+rVV10_relaxed_to_within_0.01_to_0.2_eV_a_cell": 1, "some_with_other_sites_or_bonds (which needn't be the next lowest)": [{"r²SCAN+rVV10_energy_above_this_one_eV_a_cell": 0.65, "added_atoms": "8 Br bonded to 2 Zn; 4 Br bonded to 3 Zn. Broken bonds of the surface's own: 0. New ones: 4."}]}, "structure": {"about": "Relaxed in r²SCAN+rVV10, in Cartesian Å, and without its 64 deepest atoms.", "cell": [[12.903, 0.0, 0.0], [0.0, 10.392, 0.0], [0.0, 0.0, 29.0]], "added": ["Br 3.08 5.57 14.57", "Br 12.21 6.13 14.11", "Br 9.31 2.83 13.86", "Br 0.30 2.61 13.82", "Br 5.30 2.44 13.78", "Br 6.34 6.80 13.61", "Br 7.90 10.21 12.30", "Br 1.79 10.16 12.24", "Br 11.29 10.18 12.18", "Br 3.02 7.25 10.90", "Br 9.25 7.30 10.83", "Br 12.62 7.25 10.75"], "others": ["Zn 11.11 4.20 13.30", "Zn 1.26 4.84 13.29", "Zn 5.02 4.82 13.24", "Zn 5.45 7.94 11.65", "O 1.56 4.31 11.44", "Zn 8.04 2.43 11.41", "Zn 1.60 2.33 11.40", "O 4.83 4.43 11.36", "Zn 4.92 2.46 11.36", "O 11.24 4.16 11.35", "O 4.95 9.73 11.35", "O 7.96 4.30 11.23", "Zn 11.25 2.22 11.17", "Zn 9.59 4.88 10.53", "Zn 3.19 4.87 10.49", "Zn 12.84 4.84 10.47", "Zn 9.52 10.22 10.45", "Zn 6.49 5.16 10.45", "Zn 0.11 10.25 10.43", "Zn 3.44 10.34 10.43", "O 3.26 1.94 10.41", "Zn 6.40 10.35 10.33", "O 6.45 1.89 10.32", "O 9.59 1.79 10.29", "O 0.05 1.84 10.29", "O 6.14 6.99 10.20", "O 9.69 9.70 8.59", "O 0.02 9.73 8.58", "O 3.23 9.75 8.57", "O 3.21 4.52 8.57", "O 9.70 4.53 8.57", "O 0.00 4.51 8.55", "Zn 3.26 2.53 8.52", "Zn 6.45 7.71 8.52", "O 6.50 9.70 8.51", "Zn 6.46 2.58 8.50", "O 6.44 4.52 8.49", "Zn 9.65 2.56 8.49", "Zn 3.25 7.78 8.48", "Zn 9.65 7.72 8.48", "Zn 0.02 2.53 8.45", "Zn 12.90 7.76 8.42", "Zn 8.06 5.15 7.65", "Zn 4.83 5.18 7.65", "Zn 11.28 10.37 7.64", "Zn 11.28 5.15 7.63", "Zn 1.62 5.16 7.63", "Zn 4.87 10.35 7.62", "Zn 1.64 10.38 7.62", "Zn 8.09 10.37 7.61", "O 1.62 7.14 7.58", "O 11.28 1.93 7.56", "O 4.84 1.92 7.56", "O 11.27 7.13 7.56", "O 1.65 1.94 7.56", "O 8.06 1.93 7.54", "O 8.06 7.12 7.53", "O 4.79 7.14 7.53"]}, "run_times": ["r²SCAN+rVV10 relaxation of the starting surface in our DFT code, with other functionals' single points (128 atoms): 846 s on 16 vCPUs (AMD EPYC).", "r²SCAN+rVV10 relaxations of a gas in our DFT code, with other functionals' single points, 5 runs (2 to 3 atoms): 143 to 800 s each on 8 vCPUs (AMD EPYC).", "relaxations with the treatment undone, on the learned potential PET-MAD-S (1.6): 116 s on 16 vCPUs (AMD EPYC).", "HSE06 single points in our DFT code, from r²SCAN+rVV10's states, 2 runs (128 to 134 atoms): 46 to 73 s each on one H200.", "basin hopping on the learned potentials PET-MAD-XS and PET-MAD-S (1.6), 3 runs (134 atoms): 2,086 to 3,070 s each on 16 vCPUs (AMD EPYC, Intel Xeon).", "random changes to structures, with no calculation, 2 runs: 7 to 8 s each on 4 vCPUs (AMD EPYC, Intel Xeon).", "relaxations with a learned potential, and not DFT, 6 runs (134 atoms): 2 to 27 s each on one shared H100.", "r²SCAN+rVV10 relaxations of a coverage's candidates in our DFT code, with other functionals' single points (134 atoms): 2,167 s on 16 vCPUs (AMD EPYC).", "r²SCAN+rVV10 relaxations of the surfaces that products leave behind, in our DFT code, with other functionals' single points (131 atoms): 543 s on 16 vCPUs (AMD EPYC)."]}